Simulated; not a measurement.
{"formula": "Sr2GaNbO6", "space_group": "I4/m", "property": "point defect", "of": {"defect": "Fe on Nb's site"}, "method": {"name": "HSE06 supercell at one k-point, with the atoms held where r²SCAN left them after a search in PBEsol, and corrected for its size", "program": "VASP 6.6.1, with our DFT code for the band gap and the permittivities, and pydefect 0.10.1 for the correction", "known_error": "Twelve levels of V to Ni in five semiconductors, none an oxide or halide, lay 0.2 eV too near the valence band on average and up to 0.75."}, "notes": ["Charges from +3 to −3 were calculated, in a supercell of 60 atoms whose images lie 9.6 Å apart. There, at one mean-value k-point, away from Γ, VASP relaxed 34 defect structures with PBEsol, and then, with r²SCAN, the best at each charge that the defect held. A relaxation stops, often at its first step in the second functional, once it is predicted to gain under 4 meV more in the first or 8 meV in the second, and that gain is counted. One that runs out of steps may have up to 50 meV left. The size correction (after Kumagai and Oba) uses a static permittivity of 28 to 31 by axis.", "Where Fe has a partly filled d or f shell, its levels are less sure, since its structures and spins come from semilocal functionals, and a hybrid too can misplace such a shell.", "Only the nearest neighbours are listed, so longer bonds may be left out.", "The remaining notes are on the crystal's structure and ground state.", "In a wide-gap oxide of Ti, V, Nb, Ta, Mo or W, the gap in r²SCAN is typically 0 to 15% below the measured edge of absorption, by our tests."], "caution": "Some of these results are doubtful; see the notes after them.", "structure": {"cell": {"a": 5.562, "c": 7.929}, "sites": [["Sr", "4d", 0, 0.5, 0.25], ["Ga", "2a", 0, 0, 0], ["Nb", "2b", 0, 0, 0.5], ["O", "4e", 0, 0, 0.2501], ["O", "8h", 0.2218, 0.2779, 0]], "relaxed_in": "r²SCAN", "starting_structure": "a calculated one from the Materials Cloud three-dimensional crystals database, as copied in the data set Massive Atomic Diversity"}, "values": {"host_band_gap_eV": 4.96, "stable_charges": [2, 0, -1, -2, -3], "further_charges_may_be_stable": true, "transition_levels": [{"charges": "+2/0", "above_valence_band_eV": 0.43, "below_conduction_band_eV": 4.53}, {"charges": "0/-1", "above_valence_band_eV": 1.39, "below_conduction_band_eV": 3.57}, {"charges": "-1/-2", "above_valence_band_eV": 1.45, "below_conduction_band_eV": 3.51}, {"charges": "-2/-3", "above_valence_band_eV": 4.27, "below_conduction_band_eV": 0.69}]}, "ground_state": {"method": "r²SCAN", "program": "our DFT code", "energy_above_hull_meV_per_atom": 0, "magnetic_order": "none"}, "notes_on_the_results": {"notes": ["VASP then ran HSE06 on eight of the defect's structures and on the perfect cell, with the atoms held. Those are the states that were stable in r²SCAN or might become so, with any other spin that lay lowest in PBEsol but that neither of the two could hold, and the hybrid hasn't tested any other charge. The valence-band top is the perfect cell's highest level, moved by r²SCAN's step from its k-point to the true top, and the gap of 5.0 eV is HSE06's by our DFT code.", "As the Fermi level rises through the gap, the defect's charge goes from +2 to 0, then −1, then −2, then −3. (+2/0) lies 0.43 eV above the valence-band top and 4.53 eV below the conduction-band bottom. It takes more than one electron at once, but there the charge +1 lies 0.08 eV higher, so near that a negative U isn't shown. (0/−1) lies 1.39 eV above the valence-band top and 3.57 eV below the conduction-band bottom. (−1/−2) lies 1.45 eV above the valence-band top and 3.51 eV below the conduction-band bottom. (−2/−3) lies 4.27 eV above the valence-band top and 0.69 eV below the conduction-band bottom.", "Counting from the valence-band top, the study from r²SCAN's energies, in the same gap, has (+1/0) at 0.81 eV; (0/−1) at 2.08 eV; (−1/−2) at 2.19 eV; (−2/−3) at 4.42 eV.", "At a charge of −3, with four unpaired electrons and 92% of the atoms' spin on one Fe, it has 6 O at 2.06 to 2.09 Å, where Nb had 6 O at 1.98 Å. At a charge of −2, with five unpaired electrons and 85% of the atoms' spin on one Fe, it has 6 O at 2.02 Å, where Nb had 6 O at 1.98 Å. At a charge of −1, with four unpaired electrons and 90% of the atoms' spin on one Fe, it has 6 O at 1.86 to 2.03 Å, where Nb had 6 O at 1.98 Å. At a charge of 0, with three unpaired electrons and 94% of the atoms' spin on one Fe, it has 6 O at 1.87 to 1.90 Å, where Nb had 6 O at 1.98 Å. At a charge of +2, with one unpaired electron and 64% of the atoms' spin on one Fe, it has 6 O at 1.76 to 1.93 Å, where Nb had 6 O at 1.98 Å, and lies 0.3 Å off the site, and two O have formed a bond of 1.50 Å.", "At a charge of +2, HSE06 leaves a force of 1.0 eV/Å, net of any in the perfect cell, on an atom, so that state might gain up to some tenths of an eV by relaxing.", "The charge −1 is stable by only 0.03 eV, which is within this method's error, so it may not be stable at all. In the study in r²SCAN, the last hole at a charge of +2 is bound hardly more deeply, if at all, than one that traps itself in the perfect crystal, which gains 0.39 eV with its self-interaction avoided. So it may belong or pass to the host, and that charge may not be stable. In the study in r²SCAN, the last electron at a charge of −3 is bound hardly more deeply, if at all, than one that traps itself in the perfect crystal, which gains 0.55 eV with its self-interaction avoided. So it may belong or pass to the host, and that charge may not be stable. In such a compound of Nb, HSE06's gap may be too wide as well as too narrow, and the levels' depths err with it."]}, "run_times": {"this_property": ["Our DFT code, r²SCAN single point (10 atoms, 4×4×4 k-mesh): 7 s on 4 vCPUs (AMD EPYC).", "Our DFT code, HSE06 single point with band energies (10 atoms, 4×4×4 k-mesh, bands at 4 k-points): 27 s on 16 vCPUs (AMD EPYC).", "Our DFT code, r²SCAN single point with band energies (10 atoms, 6×6×6 k-mesh, bands at 4 k-points): 10 s on 4 vCPUs (AMD EPYC).", "Our DFT code, r²SCAN DFPT Γ-point phonons, permittivity and Born charges with their ground state (10 atoms, 4×4×4 k-mesh, further k-points of its own for the field's response): 14 s on 16 vCPUs (AMD EPYC).", "pydefect, finite-size charge corrections, 45 runs: 1 to 3 s each on 4 vCPUs, summing to 92 s.", "Its runs, timed or not, include those on the perfect crystal, and the semilocal search for the defect's structures."]}}